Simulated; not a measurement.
{"formula": "CaFePuO6", "space_group": "P-31c", "property": "Bader charges", "method": {"name": "r²SCAN+U (U = 2.5 eV on Fe and 1 eV on Pu), with Bader's analysis of the density", "program": "our DFT code", "known_error": "In our tests on over 100 crystals, our DFT code's and VASP's mean charges of an element differed by 0.01 e in the median, and by about 0.3 e at most, in perchlorates, where our DFT code's match a calculation with all the electrons."}, "notes": ["A Bader charge is not an oxidation state: in a salt it's usually smaller, and in an alloy it also counts how the atoms share the space.", "Our own script averages the atoms' charges, and gives any maximum of the density on a bond between two like atoms of a non-metal or metalloid to those atoms.", "The values leave out spin–orbit coupling.", "The remaining notes are on the crystal's structure and ground state.", "In our tests on oxides, the gap in r²SCAN with a U missed measured ones by 0.5 eV on average, and was about as often too wide as too narrow.", "With spin–orbit coupling a gap in r²SCAN+U is usually too narrow, so it needn't be nearer the real one than the gap without.", "r²SCAN+U can choose the wrong magnetic order, or give one to a crystal that really has none."], "caution": "The crystal's structure or ground state is in some doubt; see the notes after the results.", "values": {"mean_charges_e": {"Ca": 1.67, "Fe": 1.92, "Pu": 2.75, "O": -1.06}, "mean_basin_volumes_Å3": {"Ca": 12.3, "Fe": 7.7, "Pu": 13.0, "O": 14.7}}, "structure": {"cell": {"a": 5.303, "c": 9.963}, "sites": [["Ca", "2b", 0, 0, 0], ["Fe", "2c", "1/3", "2/3", 0.25], ["Pu", "2d", "2/3", "1/3", 0.25], ["O", "12i", 0.0038, 0.3632, 0.6417]], "relaxed_in": "r²SCAN+U (U = 2.5 eV on Fe and 1 eV on Pu)", "starting_structure": "a calculated one from the Alexandria database"}, "ground_state": {"method": "r²SCAN+U", "program": "our DFT code", "energy_above_hull_meV_per_atom": 104, "magnetic_order": "ferromagnetic", "kind_of_order_is_decided_in_this_method": false}, "notes_on_the_results": {"notes": ["The remaining notes are on the crystal's structure and ground state.", "The ground state's moments on plutonium are the spins alone, without the orbital moments that spin–orbit coupling brings. The real moments on plutonium, and their order, may be quite different, or they may vanish.", "The magnetic order is undecided, since the lowest states are too close to rank with confidence."]}, "run_times": {"this_property": ["Our DFT code, r²SCAN+U single point with Bader charges (18 atoms, 196 k-points, spin-polarised): 28 s on 16 vCPUs (Intel Xeon)."]}}